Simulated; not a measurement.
{"formula": "CoAuSe4", "space_group": "P2/m", "property": "Mössbauer parameters", "of": {"nucleus": "197Au"}, "method": {"name": "r²SCAN", "program": "dft", "known_error": "Those of linear gold(I) were 11 to 38% too small, and those of square-planar gold(III) up to 1.9 mm/s off, most of all where the measured one is near zero."}, "notes": ["Spin–orbit coupling is left out, which can move the gradients at and beside Au. In our tests it moved some heavy elements' by next to nothing, and Bi's in Bi₂Se₃ by over half."], "caution": "The crystal's structure or ground state is in some doubt; see the notes after the results.", "values": {"sites": {"Au": {"isomer_shift_mm_per_s": null, "quadrupole_splitting_mm_per_s": 2.6, "Vzz_1e21_V_per_m2": 24.1, "asymmetry": 0.29, "Vzz_axis": "at 88° to its shortest bond (to Se)"}}}, "structure": {"cell": {"a": 4.844, "b": 3.638, "c": 7.127, "beta": 91.76}, "sites": [["Co", "1a", 0, 0, 0], ["Au", "1f", 0, 0.5, 0.5], ["Se", "2m", 0.2069, 0, 0.3082], ["Se", "2n", 0.2902, 0.5, 0.901]], "relaxed_in": "r²SCAN", "starting_structure": "a calculated one from the Alexandria database"}, "ground_state": {"method": "r²SCAN", "program": "dft", "energy_above_hull_meV_per_atom": 0, "magnetic_order": "none"}, "notes_on_the_results": {"notes": ["The parameters are for atoms at rest. Velocities are for the γ ray of 77.3 keV. The splitting has the sign of eQVzz, for the ground level's tabulated quadrupole moment Q of +547 mb (Stone, IAEA, INDC(NDS)-0833, 2021).", "At Au the isomer shift comes out as +2.15 mm/s.", "By Löwdin's projections in the DFT code, Au's d orbitals hold 9.46 electrons, and dxy + dx²−y² − (dxz + dyz)/2 − dz² is −0.35, with z along the axis of Vzz. These counts move charge from anions to cations, so they compare only between sites with like neighbours, and to about 0.03 electron. A positive imbalance makes Vzz more positive, but uneven p orbitals, which aren't counted, often outweigh it.", "The isomer shift is against a source in Pt, from the density at the nucleus by a straight line that is fitted to the measured shifts of 12 sites. It misses those by nearly a fifth of their range, so the shift isn't given as a value.", "The remaining notes are on the crystal's structure and ground state.", "The ground state's bands, in r²SCAN, touch or overlap only slightly, and that functional can close a real gap."]}, "run_times": {"this_property": ["r²SCAN single point with electric field gradients (6 atoms, 2,992 k-points): 72 s on 16 vCPUs (Intel Xeon).", "r²SCAN single point with electric field gradients on a coarser k-mesh as a check (6 atoms, 1,512 k-points): 62 s on 4 vCPUs (Intel Xeon).", "r²SCAN single point (6 atoms, 700 k-points): 42 s on 4 vCPUs (AMD EPYC).", "Together these used 26 vCPU-minutes."]}}